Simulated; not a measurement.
{"formula": "ScFe2Al10", "space_group": "Cmcm", "property": "Bader charges", "method": {"name": "r²SCAN, with Bader's analysis of an all-electron density by linearised augmented plane waves (LAPW), on the structure that was relaxed by PAW", "program": "The DFT code, after a first analysis in the DFT code", "known_error": "LAPW is used since a transition metal here has several Al neighbours, and the boundary between them is sensitive to the density near Al. We give no figure for LAPW's own error, and these values are for one functional, one volume and one k-mesh, and for its default basis. The DFT code warns that the density near some atoms is so flat that even a small error or strain could create a maximum there, and change an atom's charge by over 1 e."}, "notes": ["Sites are numbered by element in the order of the structure's list, and are given only where an element's atoms differ by 0.05 e or more.", "A Bader charge is not an oxidation state: in a salt it's usually smaller, and in an alloy it also counts how the atoms share the space.", "Our own script averages the atoms' charges, and gives any maximum of the density on a bond between two like atoms of a non-metal or metalloid to those atoms.", "Electrons between the atoms, as in an electride, count as an atom's unless the density has a maximum there.", "The remaining notes are on the crystal's structure and ground state.", "r²SCAN puts the magnetic metals Cr, Fe and Co too low in energy beside many of their compounds, so one that has been made can seem unstable, most of all where that element is among its competing phases."], "structure": {"cell": {"a": 8.812, "b": 10.002, "c": 8.792}, "sites": [["Sc", "4c", 0, 0.1306, 0.25], ["Fe", "8d", 0.25, 0.25, 0], ["Al", "8e", 0.2272, 0, 0], ["Al", "8f", 0, 0.1538, 0.5957], ["Al", "8f", 0, 0.3729, 0.0483], ["Al", "8g", 0.1524, 0.6294, 0.25], ["Al", "8g", 0.2236, 0.3585, 0.25]], "relaxed_in": "r²SCAN", "starting_structure": "a calculated one from the Alexandria database"}, "values": {"mean_charges_e": {"Sc": 1.51, "Fe": -4.99, "Al": 0.85}, "charges_of_unlike_sites_e": {"Al1": 1.15, "Al2": 0.68, "Al3": 0.86, "Al4": 0.63, "Al5": 0.93}, "mean_basin_volumes_Å3": {"Sc": 12.0, "Fe": 32.5, "Al": 11.7}}, "ground_state": {"method": "r²SCAN", "program": "dft", "energy_above_hull_meV_per_atom": 20, "magnetic_order": "none", "kind_of_order_is_decided_in_this_method": false}, "notes_on_the_results": {"notes": ["No other run in this record confirms LAPW's figures."]}, "run_times": {"this_property": ["r²SCAN single point with Bader charges (26 atoms, 256 k-points): 85 s on 16 vCPUs (AMD EPYC).", "r²SCAN all-electron LAPW single point with Bader charges (26 atoms, 256 k-points): 2.1 min on 16 vCPUs (Intel Xeon).", "Together these used 56 vCPU-minutes."]}}